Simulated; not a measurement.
{"formula": "Zr3Ni2Zn9", "space_group": "Immm", "property": "optical response and colour of a metal", "method": {"name": "r²SCAN", "program": "dft", "known_error": "In our tests on 21 metals, its reflectance near 633 nm missed the measured one by 4 percentage points in the median, but by 19 to 28 in copper, TiN and AuAl₂, and in an earlier test by 38 in VN."}, "notes": ["The spectrum is that of independent particles, without local fields or spin–orbit coupling. The free electrons' damping isn't calculated, but taken as 0.1 eV. The transitions between bands are smeared by 0.1 eV, and their lifetimes, which would smooth peaks and dips, are left out.", "A reflectance is a flat surface's at normal incidence, and the colour is that of its mirror reflection in daylight. They and ε are means over polarisations. The film is free-standing and has that mean ε, and the sunlight is AM1.5G. The sphere is far smaller than the wavelength, and a value for a range is a mean over photon energy.", "The lowest plasmon is taken as the first energy at which ε₁ rises through zero with an ε₂ under 2, or under 5 if that zero is sharp. The strongest peak of energy loss can lie far higher. Over 8 eV ε₁ often grazes zero, so the plasmon can be many eV wide, and another zero could have counted. Its energy hasn't been tested against measurement."], "structure": {"cell": {"a": 4.172, "b": 8.854, "c": 11.498}, "sites": [["Zr", "2a", 0, 0, 0], ["Zr", "4i", 0, 0, 0.2992], ["Ni", "4h", 0, 0.1577, 0.5], ["Zn", "2d", 0.5, 0, 0.5], ["Zn", "8l", 0, 0.2792, 0.1332], ["Zn", "8l", 0, 0.3635, 0.3524]], "relaxed_in": "r²SCAN", "starting_structure": "a calculated one from the Alexandria database"}, "values": {"unscreened_plasma_energy_of_free_electrons_eV": 3.27, "least_unscreened_plasma_energy_over_polarisations_eV": 2.22, "polarisation_of_plasmon_and_onset": "along c", "lowest_plasmon_eV": 14.97, "interband_onset_eV": null, "reflectance_percent": {"450 nm": 49, "550 nm": 52, "633 nm": 53, "650 nm": 54}, "permittivity_at_633_nm": {"ε1": -1.9, "ε2": 16}, "interband_ε2": {"0.5 eV": 85, "0.75 eV": 50, "1 eV": 45, "1.25 eV": 30, "1.5 eV": 24, "2 eV": 16, "3 eV": 10, "5 eV": 12}, "plasmonic_quality_−ε1/ε2_at_633_nm": 0.12, "colour_CIELAB": {"L*": 77, "a*": -1, "b*": 2, "C*": 2}, "sunlight_absorbed_by_an_opaque_piece_percent": 40, "daylight_through_a_10_nm_film_percent": 28, "width_of_hyperbolic_range_eV": 0.0, "absorption_of_a_small_sphere_in_water_um2_per_um3": {"400 to 700 nm": 18, "700 to 1350 nm": 5.2}, "mean_interband_ε2_from_800_to_2500_nm": 43}, "ground_state": {"method": "r²SCAN", "program": "dft", "energy_above_hull_meV_per_atom": 30, "magnetic_order": "none"}, "notes_on_the_results": {"notes": ["The free electrons' plasma energy is 3.27 eV (3.6 along a, 2.2 along b and 3.7 along c). The plasmon is given for light polarised along c, where the crystal conducts best. That polarisation's ε₁ first rises through zero at 3.26 eV, but with an ε₂ of 8.1 that is too damped to count as a plasmon. The lowest zero that is sharp, or has little loss, is the plasmon at 14.97 eV.", "For light polarised along c, the ε₂ of the transitions between bands is already over 1 at 0.3 eV, the lowest energy that is looked at, so no onset is given. A clear window, in which it stays under 1 just above the plasmon, is looked for only where the plasmon lies under 5 eV.", "At 633 nm, by axis, ε is 0.08 + 13i along a, −0.42 + 21i along b and −5.5 + 13i along c. Depending on the polarisation, it reflects 46% along a, 55% along b and 57% along c, a contrast of 11 points.", "The absorption of a small sphere of it in water has no strong, clear peak between 0.5 and 5 eV, but rises to 41 μm² per μm³ by 5 eV. The sphere's plasmon needs ε₁ near −3.5 and a small ε₂.", "From 1.96 eV to 3.57 eV, ε₁ is negative for one polarisation and positive for another, and that is the widest of several such stretches. But to count as hyperbolic it has to be larger in size than ε₂ in both, and no such range is 0.05 eV wide. Within that stretch it comes nearest at 2.98 eV, where ε is 4.3 + 11i along a, −3.1 + 12i along b and −3.7 + 9.1i along c."]}, "run_times": {"this_property": ["r²SCAN single point with independent-particle optics (14 atoms, 288 k-points, 144-point k-mesh for the optics, 182 bands, k·p interpolation between the k-points): 1.9 min on 4 vCPUs (AMD EPYC)."]}}